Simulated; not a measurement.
{"formula": "NaLiAc2Te4", "space_group": "P2/m", "property": "band gap", "method": {"name": "HSE06, without phonons or spin–orbit coupling, but for the values that name the coupling", "program": "dft", "known_error": "In our tests on 150 semiconductors to which it gave 1 to 4 eV, HSE06 missed the measured gap by 0.3 eV on average, and was up to about 1 eV too narrow in ionic ones."}, "notes": ["The change that spin–orbit coupling makes to the gap is from HSE06 made self-consistent with it.", "In our tests on 16 gaps under 4 eV, HSE06 with the coupling was 0.2 eV narrower than measured on average, and it can be 1 eV narrower in an ionic crystal.", "Coordinates of k are in the reciprocal axes of the conventional cell."], "structure": {"cell": {"a": 7.768, "b": 4.715, "c": 8.166, "beta": 110.51}, "sites": [["Na", "1a", 0, 0, 0], ["Li", "1f", 0, 0.5, 0.5], ["Ac", "1e", 0.5, 0.5, 0], ["Ac", "1g", 0.5, 0, 0.5], ["Te", "2m", 0.2372, 0, 0.7429], ["Te", "2n", 0.2396, 0.5, 0.2494]], "relaxed_in": "r²SCAN+rVV10", "starting_structure": "a calculated one from the Alexandria database"}, "values": {"band_gap_eV": 2.04, "gap_type": "indirect, but nearly direct", "valence_top_at": "Γ", "conduction_bottom_at": "zone-boundary point k = (0.5, 0.5, −0.5)", "least_direct_gap_eV": 2.06, "least_direct_gap_at": "Γ", "band_gap_with_spin_orbit_eV": 1.82, "least_direct_gap_with_spin_orbit_eV": 1.83}, "ground_state": {"method": "r²SCAN+rVV10", "program": "dft", "energy_above_hull_meV_per_atom": 45, "band_gap_eV": 1.75, "band_gap_with_spin_orbit_eV": 1.56, "magnetic_order": "none"}, "run_times": {"this_property": ["HSE06 single point with band energies, 2 runs (8 atoms): 16 s (18 k-points, bands at 1 k-point) and 44 s (45 k-points, bands at 7 k-points) on 16 vCPUs (Intel Xeon).", "HSE06+SOC single point with band energies (8 atoms, 18 k-points, bands at 1 k-point): 11 min on 32 vCPUs (Intel Xeon).", "Together these used 5.9 vCPU-hours."]}}